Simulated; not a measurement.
{"formula": "Li2IrCuH6", "space_group": "P-3m1", "property": "refractive index and optical absorption", "method": {"name": "r²SCAN by independent particles, moved to HSE06's gap, without excitons, local fields, phonons or spin–orbit coupling", "program": "dft", "known_error": "In our tests on 54 crystals with direct gaps over 1.2 eV, it missed the refractive index measured below the gap by 3% on average, while Abbe numbers were about a quarter too high, and absorption near the edge was often only half the measured."}, "notes": ["If p, d or f levels of Ir form a band edge, spin–orbit coupling mixes them, which can brighten a weak or forbidden transition, though not one that parity forbids, and can shrink the spread between polarisations.", "The onsets share the error of HSE06's gap. In our tests on nine compounds of Pd, Pt or Ir without moments, none an oxide, fluoride or chloride, HSE06 missed the measured gap by 0.3 eV on average, either way.", "The remaining notes are on the crystal's structure and ground state.", "The gap in r²SCAN is typically 20 to 30% too narrow, by our tests.", "With spin–orbit coupling a gap in r²SCAN is usually too narrow, so it needn't be nearer the real one than the gap without."], "caution": "Some of these results are doubtful; see the notes after them.", "values": {"refractive_index_at_long_wavelengths": 2.02, "electronic_permittivity": 4.07, "refractive_index_at_589_nm": 2.09, "refractive_index_at_589_nm_by_polarisation": {"across c": 1.99, "along c": 2.27}, "birefringence_at_long_wavelengths": 0.239, "birefringence_at_589_nm": 0.28, "abbe_number": null, "onset_of_direct_absorption_at_1_per_μm_eV": 2.95, "onset_above_band_gap_eV": 0.63, "onset_of_direct_absorption_at_10_per_μm_eV": 3.81, "direct_absorption_at_589_nm_per_μm": 0, "efficiency_of_an_ideal_solar_cell_0.5_μm_thick_by_direct_absorption_percent": 3.6}, "structure": {"cell": {"a": 4.747, "c": 4.967}, "sites": [["Li", "2d", "1/3", "2/3", 0.1105], ["Ir", "1a", 0, 0, 0], ["Cu", "1b", 0, 0, 0.5], ["H", "6i", 0.1608, 0.8392, 0.7934]], "relaxed_in": "r²SCAN", "starting_structure": "a calculated one from the Alexandria database"}, "ground_state": {"method": "r²SCAN", "program": "dft", "energy_above_hull_meV_per_atom": 39, "magnetic_order": "none"}, "notes_on_the_results": {"notes": ["Every transition is moved up by 1.20 eV, which makes the least direct gap 2.91 eV, as in HSE06. The band gap in HSE06 is 2.32 eV, and without phonons nothing is absorbed between the two.", "The transition across r²SCAN's least direct gap, at L, is weak: its Kane energy 2|p|²/m is 0.21 eV, as a mean over polarisations (0.31 across c and 0.00 along c). The first transition at that point whose mean Kane energy is 1 eV or more lies 2.65 eV higher.", "Some polarisation reaches 1 per μm at 2.92 eV, and at 3.50 eV all of them do, a spread of 0.58 eV. By axis, it is first reached at 2.92 eV across c and 3.50 eV along c.", "Up to 10 eV, the mean ε₂, smoothed by 0.1 eV, has peaks of 2.2 at 4.5 eV and 6.6 at 8.1 eV.", "The mean index rises by 0.0669 from 656 to 486 nm, for an Abbe number of 16.3, which doesn't count, since with phonons the crystal would absorb some of that light across its indirect gap.", "Sunlight (AM1.5G) offers 8.6 mA/cm² above the band gap of 2.32 eV, of which a film 500 nm thick on a mirror, with no reflection at its front, absorbs 2.0 by direct transitions. With only the radiative loss of a perfect absorber with that gap, a film's efficiency would be 3.6%. With so indirect a gap a real film also absorbs with a phonon's help, as silicon does, and could be far more efficient.", "Spin–orbit coupling, which is left out, narrows the band gap by 0.13 eV, but hardly changes the least direct one."]}, "run_times": {"this_property": ["HSE06 single point with band energies (10 atoms, 180 k-points, bands at 2 k-points): 10 s on 16 vCPUs (AMD EPYC).", "r²SCAN single point with independent-particle optics (10 atoms, 180 k-points, 54 bands, k·p interpolation between the k-points): 46 s on 4 vCPUs (Intel Xeon).", "r²SCAN single point with independent-particle optics (10 atoms, 180 k-points, 1 k-point for the optics, 19 empty bands): 8 s on 4 vCPUs (Intel Xeon).", "Together these used 6.3 vCPU-minutes."]}}